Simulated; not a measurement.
{"formula": "Zr2CoPdCu2In2", "space_group": "P-4m2", "property": "orbital make-up of the electronic states", "method": {"name": "r²SCAN, with Löwdin's projections of the states", "program": "our DFT code", "known_error": "In our tests on 61 crystals, our DFT code and VASP agreed within 0.05 eV on a centre and 1 point on a share nine times in ten, but another choice of orbitals often changes a share by 10 to 60% of itself, and typically moves a centre by 0.1 eV, or by 0.3 for an early metal's d and 0.7 for a metal's p."}, "notes": ["Our DFT code projects the states on free atoms' orbitals, made orthogonal by Löwdin's method, and our own script averages over energy, so counts and shares are approximate.", "A shell's centre is the mean energy of the middle 80% of its filled states, over all its element's atoms, and its marks are the means around their 10% and 90% points. Its count includes its share of the bonds, so a formally empty shell has one too.", "Energies are from the Fermi level, and states are counted down to −12 eV, or −17 for Zr 4d, In 5s and In 5p. A shell may have gaps between its marks, so its centre is a mean and needn't be a level. Weight in a distant band can pull a mark far out, and the centre too.", "Densities of states are of both spins, and are converged to about 5%, except beside narrow peaks and in dips. Those at the Fermi level are averaged over about 0.1 eV, so beside a steep edge they take in its tail.", "The rest of the states lies in shells that aren't named, such as most elements' outer s, or in no orbital, as between the atoms. Most metals' empty p shells aren't projected on, so their neighbours' counts and shares take in part of that weight.", "These states are calculated without spin–orbit coupling, which would split In 5p.", "The remaining notes are on the crystal's structure and ground state.", "r²SCAN puts the magnetic metals Cr, Fe and Co too low in energy beside many of their compounds, so one that has been made can seem unstable, most of all where that element is among its competing phases.", "r²SCAN can give a metal moments that are too large, or that the real one lacks, and can choose the wrong order."], "structure": {"cell": {"a": 4.533, "c": 6.467}, "sites": [["Zr", "2g", 0, 0.5, 0.2425], ["Co", "1a", 0, 0, 0], ["Pd", "1c", 0.5, 0.5, 0.5], ["Cu", "1b", 0.5, 0.5, 0], ["Cu", "1d", 0, 0, 0.5], ["In", "2g", 0, 0.5, 0.7559]], "relaxed_in": "r²SCAN", "starting_structure": "a calculated one from the Open Quantum Materials Database"}, "values": {"filled_shells": {"Zr 4d": {"electrons_per_atom": 3.2, "centre_eV": -2.39, "lower_mark_eV": -5.4, "upper_mark_eV": -0.4}, "Co 3d": {"electrons_per_atom": 7.7, "centre_eV": -2.4, "lower_mark_eV": -3.8, "upper_mark_eV": -1.2}, "Pd 4d": {"electrons_per_atom": 9.3, "centre_eV": -3.56, "lower_mark_eV": -4.8, "upper_mark_eV": -2.0}, "Cu 3d": {"electrons_per_atom": 9.7, "centre_eV": -3.36, "lower_mark_eV": -4.1, "upper_mark_eV": -2.4}, "In 5s": {"electrons_per_atom": 1.1, "centre_eV": -6.63, "lower_mark_eV": -8.2, "upper_mark_eV": -2.5}, "In 5p": {"electrons_per_atom": 2.7, "centre_eV": -3.07, "lower_mark_eV": -5.6, "upper_mark_eV": -0.7}}, "states_at_the_fermi_level_per_eV_per_atom": 0.32, "mean_states_per_eV_per_atom_in_ranges_from_the_fermi_level": {"−1.5 to 0 eV": 0.58, "−0.3 to 0 eV": 0.44, "0 to 0.3 eV": 0.28, "0 to 1.5 eV": 0.38}, "shares_at_the_fermi_level_percent": {"Zr 4d": 47, "In 5p": 15, "Co 3d": 15, "Cu 3d": 9, "Pd 4d": 3, "In 5s": 1, "the rest": 10}, "states_at_the_fermi_level_per_eV_per_atom_of_its_element": {"Zr 4d": 0.6, "Co 3d": 0.39, "Pd 4d": 0.089, "Cu 3d": 0.12, "In 5s": 0.01, "In 5p": 0.2}}, "ground_state": {"method": "r²SCAN", "program": "our DFT code", "energy_above_hull_meV_per_atom": 9, "magnetic_order": "antiferromagnetic"}, "notes_on_the_results": {"notes": ["Within 1.5 eV of the Fermi level the density of states, per eV and atom and averaged over about 0.1 eV, is highest (0.92) at the lower end of that range. Within 1.5 eV of the Fermi level it is lowest (0.25) at +0.10 eV."]}, "run_times": {"this_property": ["Our DFT code, r²SCAN single point with density of states (16 atoms, 200 k-points, 1,215-point k-mesh for the density of states, spin-polarised): 2.7 min on 16 vCPUs (AMD EPYC)."]}}